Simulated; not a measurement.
{"formula": "Zn2AlO2N", "space_group": "Cmc2_1", "property": "point defect", "of": {"defect": "In on Zn's site"}, "method": {"name": "HSE06 supercell at one k-point, with the atoms held where r²SCAN left them after a search in PBEsol, and corrected for its size", "program": "VASP 6.6.1, with our DFT code for the band gap and the permittivities, and pydefect 0.10.1 for the correction", "known_error": "Twenty donors' levels were 0.13 eV from measured ones on average, but the eight deeper than 0.1 eV were 0.3 off and the worst 1.2."}, "notes": ["Charges from +1 to −1 were calculated, in a supercell of 72 atoms whose images lie 9.5 Å apart. There, at one mean-value k-point, away from Γ, VASP relaxed eleven defect structures with PBEsol, and then, with r²SCAN, the best at each charge that the defect held. A relaxation stops, often at its first step in the second functional, once it is predicted to gain under 4 meV more in the first or 8 meV in the second, and that gain is counted. One that runs out of steps may have up to 50 meV left. The size correction (after Kumagai and Oba) uses a static permittivity of 8.0 to 10.1 by axis.", "Only the nearest neighbours are listed, so longer bonds may be left out.", "The remaining notes are on the crystal's structure and ground state.", "The gap of an oxide of Zn, Cd, In or tetravalent Sn in r²SCAN is often half the real one."], "caution": "Some of these results are doubtful; see the notes after them.", "structure": {"cell": {"a": 9.463, "b": 5.531, "c": 5.169}, "sites": [["Zn", "8b", 0.1594, 0.1751, 0], ["Al", "4a", 0, 0.3406, 0.4963], ["O", "8b", 0.1551, 0.1761, 0.6045], ["N", "4a", 0, 0.3548, 0.1405]], "relaxed_in": "r²SCAN", "starting_structure": "a calculated one from the Alexandria database"}, "values": {"host_band_gap_eV": 3.31, "stable_charges": [1, 0], "further_charges_may_be_stable": true, "transition_levels": [{"charges": "+1/0", "above_valence_band_eV": 3.26, "below_conduction_band_eV": 0.05, "kind": "shallow donor"}]}, "ground_state": {"method": "r²SCAN", "program": "our DFT code", "energy_above_hull_meV_per_atom": 10, "magnetic_order": "none"}, "notes_on_the_results": {"notes": ["VASP then ran HSE06 on three of the defect's structures and on the perfect cell, with the atoms held. Those are the states that were stable in r²SCAN or might become so, and the hybrid hasn't tested any other charge. The valence-band top is the perfect cell's highest level, moved by r²SCAN's step from its k-point to the true top, and the gap of 3.3 eV is HSE06's by our DFT code.", "As the Fermi level rises through the gap, the defect's charge goes from +1 to 0. (+1/0) is shallow: no deeper state of its electron was found, and a hydrogen-like model with a calculated band mass of 0.28 free-electron masses binds it by roughly 0.049 eV. No negative state was found to be stable in the gap (but no starting structure put a second electron into the first one's distortion).", "Counting from the valence-band top, the study from r²SCAN's energies, in the same gap, has (+1/0) at 3.22 eV. That study's energy at a charge of 0 isn't plain r²SCAN's, whose self-interaction tends to spread a carrier. The trapped electron's energy is taken from its orbital, as calculated in the same structure without that carrier. Not all of that study's levels are settled.", "At a charge of +1, it has 3 O at 2.07 to 2.11 Å and 1 N at 2.07 Å, where Zn had 1 N at 1.95 Å and 3 O at 2.01 to 2.04 Å.", "At a charge of 0, HSE06 leaves a force of 0.8 eV/Å, net of any in the perfect cell, on an atom of a localised state that misses being stable by 0.37 eV, so that state might gain up to some tenths of an eV by relaxing.", "At a charge of −1 the extra electrons spread widely from each of the search's usual starting structures that settled in PBEsol, whose conduction band lies too low. So four distorted starting structures were relaxed again at a k-point where that band lies 1.16 eV higher. The lowest structure that kept those electrons localised was relaxed in r²SCAN at the usual k-point, and kept them there too.", "These further numbers aren't settled. Another state at a charge of 0 isn't counted, since a carrier has a wide orbital, which in so small a cell gains too much by exchange with itself. If it is counted, then by HSE06's own states, at +1 and 0, (+1/0) lies 0.18 eV inside the conduction band. The energy of so spread an electron depends on the cell. At its one k-point, the perfect crystal's lowest empty level lies 0.81 eV above the conduction-band bottom, and the electron gains up to 0.16 eV by exchange with itself.", "A shallow level's depth isn't the hybrid's own, since the model takes its mass and permittivity from the study in r²SCAN. HSE06 often makes so wide a gap too narrow, by a few tenths of an eV or, in the widest, by over 2 eV, so levels may lie further from one edge or both than is given, and one just inside the true gap may be missed."]}, "run_times": {"this_property": ["Our DFT code, r²SCAN single point (12 atoms, 72 k-points): 8 s on 4 vCPUs (AMD EPYC).", "Our DFT code, HSE06 single point with band energies (12 atoms, 105 k-points, bands at 4 k-points): 80 s on 16 vCPUs (AMD EPYC).", "Our DFT code, r²SCAN single point with band energies (12 atoms, 126 k-points, bands at 4 k-points): 25 s on 4 vCPUs (Intel Xeon Platinum 8259CL).", "Our DFT code, r²SCAN DFPT Γ-point phonons, permittivity and Born charges with their ground state (12 atoms, 120 k-points, further k-points of its own for the field's response): 38 s on 16 vCPUs (AMD EPYC).", "pydefect, finite-size charge corrections, 17 runs: 2 to 3 s each on 4 vCPUs, summing to 39 s.", "Its runs, timed or not, include those on the perfect crystal, and the semilocal search for the defect's structures."]}}